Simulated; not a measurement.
{"formula": "Ag2HfTeO6", "space_group": "R3", "property": "lattice thermal conductivity", "of": {"temperature_K": 300}, "method": {"name": "harmonic phonons by finite displacements in r²SCAN", "program": "Our DFT code for the forces and phonopy 4.13 for the interpolation, with our own scripts for the force constants and sums", "known_error": "In our tests of r²SCAN, 11 of 136 crystals with a measured structure had an imaginary mode, and in 7 crystals whose lowest mode was at 20i to 73i cm⁻¹, VASP's lay within 9 cm⁻¹ of it."}, "notes": ["Wavevectors q are in the reciprocal axes of the conventional cell.", "The values leave out spin–orbit coupling.", "The remaining notes are on the crystal's structure and ground state.", "r²SCAN puts Cu's and Ag's filled d levels too high, so such a compound's gap is typically 0.8 to 1.5 eV too narrow, and can close."], "structure": {"cell": {"a": 5.444, "c": 16.259}, "sites": [["Ag", "3a", 0, 0, 0], ["Ag", "3a", 0, 0, 0.2729], ["Hf", "3a", 0, 0, 0.4749], ["Te", "3a", 0, 0, 0.7951], ["O", "9b", 0.0625, 0.6991, 0.5335], ["O", "9b", 0.0658, 0.344, 0.398]], "relaxed_in": "r²SCAN", "starting_structure": "a calculated one, made by putting other elements into a structure from the Materials Project or the Crystallography Open Database and relaxing it with the learned potential PET-OMat"}, "values": {"conductivity_W_per_m_K": null}, "ground_state": {"method": "r²SCAN", "program": "our DFT code", "energy_above_hull_meV_per_atom": 42, "magnetic_order": "none"}, "notes_on_the_results": {"notes": ["No conductivity was calculated, since the Boltzmann equation needs every phonon to be real.", "There are imaginary modes at 1 of the 4 wavevectors that were calculated. The lowest calculated mode is 14i cm⁻¹ at q = (0, 0, 3/2). It has 34% of its kinetic energy on Hf, 25% on Ag, 24% on Te and 18% on O, and moves the atoms mostly perpendicular to c. So the crystal would probably distort at 0 K, unless zero-point motion prevents it. Heat can make such a structure stable, which harmonic phonons can't show."]}, "run_times": {"this_property": ["Our DFT code, r²SCAN single point, 21 runs (10 atoms, 200 k-points): 21 to 35 s each on 4 vCPUs (AMD EPYC), summing to 10 min.", "Our DFT code, r²SCAN single point, 72 runs (20 atoms, 100 k-points): 16 to 24 s each on 16 vCPUs (AMD EPYC), summing to 21 min.", "Our DFT code, r²SCAN DFPT permittivity and Born charges with their ground state (10 atoms, 196 k-points, further k-points of its own for the field's response): 37 s on 16 vCPUs (AMD EPYC).", "phonopy, phonon spectrum and thermal properties from given force constants (10 atoms): 4 s on 4 vCPUs (AMD EPYC).", "phonopy, phonon density of states from given force constants (10 atoms): 3 s on 4 vCPUs (AMD EPYC).", "Together these used 6.5 vCPU-hours."]}}